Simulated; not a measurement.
{"formula": "KSrCoH6", "space_group": "F-43m", "property": "refractive index and optical absorption", "method": {"name": "r²SCAN by independent particles, moved to HSE06's gap, without excitons, local fields, phonons or spin–orbit coupling", "program": "dft"}, "notes": ["The onsets share the error of HSE06's gap. In our tests on eight compounds of Cr, Fe, Co or Ni without moments, HSE06's gap was always wider than the measured one, by 0.5 to 2.3 eV, about as much as it lay above plain r²SCAN's.", "The remaining notes are on the crystal's structure and ground state.", "The gap in r²SCAN is typically 20 to 30% too narrow, by our tests."], "caution": "Some of these results are doubtful; see the notes after them.", "structure": {"cell": {"a": 7.536}, "sites": [["K", "4a", 0, 0, 0], ["Sr", "4b", 0.5, 0.5, 0.5], ["Co", "4c", 0.25, 0.25, 0.25], ["H", "24g", 0.0448, 0.25, 0.25]], "relaxed_in": "r²SCAN", "starting_structure": "a calculated one, made by putting other elements into a structure from the Materials Project or the Crystallography Open Database and relaxing it with the learned potential PET-OMat"}, "values": {"refractive_index_at_long_wavelengths": 1.77, "electronic_permittivity": 3.15, "refractive_index_at_589_nm": 1.81, "abbe_number": 35, "onset_of_direct_absorption_at_1_per_μm_eV": 5.83, "onset_above_band_gap_eV": 1.46, "onset_of_direct_absorption_at_10_per_μm_eV": 5.97, "direct_absorption_at_589_nm_per_μm": 0, "efficiency_of_an_ideal_solar_cell_0.5_μm_thick_by_direct_absorption_percent": 0.0}, "ground_state": {"method": "r²SCAN", "program": "dft", "energy_above_hull_meV_per_atom": 0, "magnetic_order": "none"}, "notes_on_the_results": {"notes": ["The shift to HSE06's gap, of 1.97 eV, is probably set by d or f levels. It would then be false for the other transitions, and this spectrum far from the real one.", "Every transition is moved up by 1.97 eV, which makes the least direct gap 4.39 eV, as in HSE06. That is also its band gap, to within 0.02 eV.", "The transition across r²SCAN's least direct gap, at X, is weak: its Kane energy 2|p|²/m is 0.02 eV, as a mean over polarisations. That is summed over the 2 transitions within about 0.03 eV of the lowest. The first transition at that point whose mean Kane energy is 1 eV or more lies 1.51 eV higher.", "Direct absorption that is under 1 per μm, but can still matter in a thick piece, begins at the least direct gap of 4.39 eV.", "Up to 11 eV, the mean ε₂, smoothed by 0.1 eV, has peaks of 5.8 at 7.1 eV, 6.1 at 7.5 eV and 4.2 at 10.1 eV.", "Spin–orbit coupling, which is left out, narrows the band gap by 0.06 eV, and may move the onsets by as much.", "If this gap lies between the filled and the empty d levels of Co, HSE06 may overstate it, since in pyrite it sets such levels over 1 eV farther apart than GW does (Zhang and Jiang, 2021, Front. Chem. 9, 747972). The onsets would then be too high, and the index too low."], "on_the_method": {"known_error": "In our test on pyrite, in which so large a shift was set by d levels, this method put the edge of absorption over 1 eV too high."}}, "run_times": {"this_property": ["HSE06 single point with band energies (9 atoms, 5×5×5 k-mesh, bands at 3 k-points): 10 s on 16 vCPUs (AMD EPYC).", "r²SCAN single point with independent-particle optics (9 atoms, 6×6×6 k-mesh, 56 bands, k·p interpolation between the k-points): 16 s on 4 vCPUs (AMD EPYC).", "r²SCAN single point with independent-particle optics (9 atoms, 6×6×6 k-mesh, 1 k-point for the optics, 23 empty bands): 6 s on 4 vCPUs (Intel Xeon).", "Together these used 4.1 vCPU-minutes."]}}